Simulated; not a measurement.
{"layers_of": "dmap", "formula": "C5H12NO", "series": "Only the coverage changes.", "abbreviations": {"dmap": "1-dimethylamino-2-propoxide, C5H12NO"}, "face": "θ-CuAl₂(001)", "about": "Part of a network of reactions for the thermal atomic layer deposition of CuAl2 on itself. The slab was cut from the crystal at rev-vdW-DF2's lattice (a = 6.044, c = 4.870 Å), and is 7.1 Å thick, with its lowest 55% of atoms held and Al outermost. In rev-vdW-DF2 it had the lowest surface energy of 29 endings of 9 low-index faces that aren't polar, each in its smallest cell, at chemical potentials midway between those of the film's equilibria with its two neighbouring solids. In rev-vdW-DF2's tests of this slab with Cl, CO and an adatom, a finer k-mesh than the energies' moved an energy of adsorption by up to 0.07 eV (5.8%), a wider cell (where the site was the same) by 0.02 eV (1.8%), and more held layers by 0.10 eV (8.0%), where the percentages are of those energies' mean size. The film is taken to be this form of the crystal, though it may grow in another, or be amorphous.", "method": "Plane-wave PAW DFT in our DFT code. rev-vdW-DF2 made the structures and vibrations, from starts that learned potentials proposed, and r²SCAN+rVV10, optB88-vdW and RPBE are single points on those structures. optB88-vdW is close kin to rev-vdW-DF2, so their agreement shows little. RPBE has no dispersion, so it binds large fragments too weakly, to the slab and to each other. A star marks what is adsorbed. Energies are electronic, with no zero-point energy unless they say so. PET-MAD ran with D3 dispersion. The slab is Al64Cu24, with its lowest 48 atoms held, in a cell of 1.46 nm² by 27.5 Å, with a dipole correction. Its k-mesh is 3×3 for structures and 3×3 for energies, which are extrapolated from a Gaussian smearing of 0.2 eV. Each energy had a search for lower electronic states. rev-vdW-DF2's also tested for a magnet, and the other methods have spin only where it found one. Each layer is the lowest that was found with every copy whole and touching the slab, and with no atom of the slab over about 1.8 Å from its site. It has to repeat with the cell, so an order that doesn't fit is missed. Copies may not come within bonding distance, of about 1.25 single bonds, except by metal, Si or B atoms, or as bare P. Nothing here tests a layer against breaking up, or against a compound of the film. The cell holds only a few copies, and some counts can't pack evenly in it. So where the binding jumps, and by how much, depends on the cell as well as on the ligand. ", "known_errors": ["Against 9 binding energies of H, O and small molecules on Ru, Rh and Ir, derived from measurements, the mean absolute error was 0.33 eV (29% of the mean size) in rev-vdW-DF2, 0.49 (43%) in r²SCAN+rVV10, 0.33 (29%) in optB88-vdW and 0.29 (25%) in RPBE. In rev-vdW-DF2, all of them were too strong. RPBE's error is mostly that of NH₃ and two alkanes, which it binds too weakly or not at all. In rev-vdW-DF2, 7 differences between them of over 0.2 eV (0.61 on average) were 25% off, and 100% had the right sign. So rev-vdW-DF2 missed our pass mark (0.2 eV and 25%, with differences under 50% off and 85% right in sign). Trends between faces are barely tested. No measured case had a halogen, a precursor or a large ligand, or was on Mo or a compound.", "Against the 7 densest layers seen in vacuum on Ru and Rh, the mean absolute error was 0.10 of a layer (17% of the mean size) in rev-vdW-DF2, 0.14 (23%) in r²SCAN+rVV10, 0.10 (17%) in optB88-vdW and 0.08 (14%) in RPBE. Ours end where one more molecule binds by under 30 kT, partly at assumed temperatures, and Cl's and Br's were 56% and 31% too dense in rev-vdW-DF2, though slow sticking may limit the measured ones. Against 2 measured falls of binding with coverage on Ru, the mean absolute error was 0.18 eV (41% of the mean size) in rev-vdW-DF2, 0.15 (34%) in r²SCAN+rVV10, 0.18 (40%) in optB88-vdW and 0.07 (16%) in RPBE. So rev-vdW-DF2 met our pass mark (20% in the layers, and 0.2 eV and 50% in the falls). No measured case was of a large ligand, or on Mo or a compound.", "For 42 random fragments and faces, a search twice as long from another seed differed by 0.010 eV a copy on average over 216 counts (4% of their mean change with coverage), and 0.24 at worst, where no atom of the slab had moved by over 0.8 Å. Where one had, it was 0.037 eV a copy on average over 69 counts (11% of their mean change with coverage), and 0.23 at worst.", "In 54 random cases with no spin in the narrower cells, VASP's r²SCAN+rVV10 gave the changes in a copy's mean energy with coverage within 0.011 eV of this program's on average (2.4% of their mean size), and 0.05 eV at worst."], "search": "At each count the learned potential PET-MAD began 48 to 96 relaxations, of ordered and random arrangements and of changes to the lowest. Another learned potential also ranked the lowest, with short anneals. DFT relaxed up to 5 of each count, and a lower one may exist.", "reaction": "5 CH4(g) + H2O(g) + NH3(g) → dmap* + 6.5 H2(g)", "how_to_read": "A further copy's energy is the mean for those added since the row before. Structures have z from the clean slab's highest atom, and leave out H. Distances between copies leave out H.", "clean_face_in_rev-vdW-DF2": {"sides_Å": [[12.09, 0.0], [0.0, 12.09]], "repeats_of_its_smallest_cell": 4, "work_function_eV": 4.06, "highest_atoms_Å": "Al 0.95 2.08 -2.29; Al 0.95 8.12 -2.29; Al 6.99 2.08 -2.29; Al 6.99 8.12 -2.29; Al 2.08 5.10 -2.29; Al 2.08 11.14 -2.29; Al 8.12 5.10 -2.29; Al 8.12 11.14 -2.29; Al 3.97 0.94 -2.29; Al 3.97 6.99 -2.29; Al 10.01 0.95 -2.29; Al 10.01 6.99 -2.29; Al 5.10 3.97 -2.29; Al 5.10 10.01 -2.29; Al 11.14 3.97 -2.29; Al 11.14 10.01 -2.29; Cu 3.02 3.02 -0.98; Cu 3.02 9.07 -0.98; Cu 9.07 3.02 -0.98; Cu 9.07 9.07 -0.98; Cu 0.00 0.00 -0.98; Cu 0.00 6.04 -0.98; Cu 6.05 0.00 -0.98; Cu 6.04 6.05 -0.98; Al 3.95 5.12 0.00; Al 3.95 11.16 0.00; Al 9.99 5.12 0.00; Al 9.99 11.16 0.00; Al 5.12 2.09 0.00; Al 5.12 8.14 0.00; Al 11.16 2.09 0.00; Al 11.16 8.14 0.00; Al 0.93 3.95 0.00; Al 0.92 9.99 0.00; Al 6.97 3.95 0.00; Al 6.97 9.99 0.00; Al 2.10 0.93 0.00; Al 2.10 6.97 0.00; Al 8.14 0.93 0.00; Al 8.14 6.97 0.00"}, "layers": [{"copies": 1, "per_nm²": 0.7, "each_further_copy_eV": {"rev-vdW-DF2": 2.07, "r²SCAN+rVV10": 2.34, "optB88-vdW": 1.87, "RPBE": 4.5, "range": "2.63 eV, 98% of their mean size (0.47 eV without RPBE)", "signs": "agree"}, "in_rev-vdW-DF2": {"copies_by_their_bonds": {"N to 1 Al; O to 2 Al": 1}, "bonds_to_the_slab_Å": {"N–Al": "2.21", "O–Al": "1.86 to 1.94"}, "mean_bader_charge_e": -1.05, "work_function_eV": 2.97, "largest_move_of_a_slab_atom_Å": 0.72, "structure_Å": "C 8.32 7.47 2.97; C 8.79 6.09 2.55; O 9.11 6.03 1.14; C 10.08 5.70 3.25; N 10.64 4.46 2.65; C 9.86 3.28 3.09; C 12.04 4.31 3.13"}}, {"copies": 2, "per_nm²": 1.4, "each_further_copy_eV": {"rev-vdW-DF2": 2.31, "r²SCAN+rVV10": 2.59, "optB88-vdW": 2.09, "RPBE": 4.91, "range": "2.82 eV, 95% of their mean size (0.50 eV without RPBE)", "signs": "agree"}, "mean_of_all_copies_eV": {"rev-vdW-DF2": 2.19, "r²SCAN+rVV10": 2.46, "optB88-vdW": 1.98, "RPBE": 4.71}, "in_rev-vdW-DF2": {"copies_by_their_bonds": {"N to 1 Al; O to 2 Al": 2}, "bonds_to_the_slab_Å": {"N–Al": "2.25", "O–Al": "1.87 to 1.95"}, "to_the_nearest_other_copy_Å": "3.84", "mean_bader_charge_e": -1.09, "work_function_eV": 2.22, "largest_move_of_a_slab_atom_Å": 0.69, "structure_Å": "C 4.32 5.10 2.97; C 3.00 5.70 2.52; O 3.02 6.07 1.13; C 2.68 6.99 3.26; N 1.50 7.64 2.66; C 0.25 6.96 3.10; C 1.46 9.05 3.10; C 10.27 -1.04 2.98; C 8.99 -0.36 2.52; O 9.06 0.02 1.13; C 8.73 0.93 3.26; N 7.58 1.65 2.66; C 6.31 1.05 3.12; C 7.63 3.06 3.09"}}, {"copies": 3, "per_nm²": 2.1, "each_further_copy_eV": {"rev-vdW-DF2": 2.86, "r²SCAN+rVV10": 3.43, "optB88-vdW": 2.53, "RPBE": 5.51, "range": "2.98 eV, 83% of their mean size (0.90 eV without RPBE)", "signs": "agree"}, "mean_of_all_copies_eV": {"rev-vdW-DF2": 2.41, "r²SCAN+rVV10": 2.79, "optB88-vdW": 2.16, "RPBE": 4.97}, "in_rev-vdW-DF2": {"copies_by_their_bonds": {"N to 1 Al; O to 2 Al": 2, "N to 1 Al; O to 1 Al": 1}, "bonds_to_the_slab_Å": {"N–Al": "2.28 to 2.39", "O–Al": "1.80 to 1.95"}, "to_the_nearest_other_copy_Å": "3.40 to 3.71", "mean_bader_charge_e": -1.06, "work_function_eV": 2.09, "largest_move_of_a_slab_atom_Å": 0.66, "structure_Å": "C 9.19 13.63 3.12; C 8.98 12.23 2.54; O 9.01 12.27 1.11; C 7.65 11.65 3.00; N 7.36 10.28 2.53; C 8.42 9.34 2.94; C 6.09 9.87 3.15; C 4.69 1.55 4.50; C 4.93 2.38 3.24; O 4.64 1.59 2.12; C 4.05 3.64 3.35; N 4.46 4.88 2.61; C 5.84 5.28 2.96; C 3.57 5.96 3.10; C -0.38 7.43 2.97; C 0.50 8.54 2.43; O 0.06 9.03 1.15; C 0.52 9.77 3.31; N 1.38 10.80 2.69; C 2.78 10.63 3.13; C 0.93 12.16 3.06"}}, {"copies": 4, "per_nm²": 2.7, "each_further_copy_eV": {"rev-vdW-DF2": 3.05, "r²SCAN+rVV10": 3.38, "optB88-vdW": 2.74, "RPBE": 5.69, "range": "2.95 eV, 79% of their mean size (0.64 eV without RPBE)", "signs": "agree"}, "mean_of_all_copies_eV": {"rev-vdW-DF2": 2.57, "r²SCAN+rVV10": 2.94, "optB88-vdW": 2.31, "RPBE": 5.15}, "in_rev-vdW-DF2": {"copies_by_their_bonds": {"N to 1 Al; O to 2 Al": 3, "O to 1 Al": 1}, "bonds_to_the_slab_Å": {"N–Al": "2.26 to 2.32", "O–Al": "1.78 to 1.99"}, "to_the_nearest_other_copy_Å": "3.37 to 3.61", "mean_bader_charge_e": -1.04, "work_function_eV": 2.0, "largest_move_of_a_slab_atom_Å": 0.74, "structure_Å": "C 12.79 4.34 3.04; C 11.74 3.41 2.47; O 12.09 2.93 1.16; C 11.59 2.16 3.32; N 10.67 1.21 2.67; C 11.02 -0.16 3.07; C 9.29 1.50 3.09; C 6.87 4.18 3.24; C 5.72 3.89 2.28; O 6.14 3.10 1.15; C 4.51 3.20 2.91; N 4.49 1.75 2.60; C 5.61 1.05 3.25; C 3.22 1.19 3.08; C 10.01 6.48 3.90; C 10.97 7.51 3.31; O 10.43 8.05 2.13; C 11.20 8.68 4.28; N 11.53 8.30 5.66; C 11.44 9.45 6.54; C 12.83 7.68 5.77; C 7.57 9.65 2.94; C 6.15 9.36 2.52; O 6.06 8.98 1.13; C 5.53 8.21 3.30; N 4.20 7.89 2.73; C 3.24 9.00 2.97; C 3.67 6.68 3.38"}}, {"copies": 5, "per_nm²": 3.4, "each_further_copy_eV": {"rev-vdW-DF2": 4.03, "r²SCAN+rVV10": 4.56, "optB88-vdW": 3.61, "RPBE": 6.58, "range": "2.97 eV, 63% of their mean size (0.95 eV without RPBE)", "signs": "agree"}, "mean_of_all_copies_eV": {"rev-vdW-DF2": 2.86, "r²SCAN+rVV10": 3.26, "optB88-vdW": 2.57, "RPBE": 5.44}, "in_rev-vdW-DF2": {"copies_by_their_bonds": {"O to 2 Al": 2, "O to 1 Al": 1, "N to 1 Al; O to 1 Al": 1, "N to 1 Al; O to 2 Al": 1}, "bonds_to_the_slab_Å": {"N–Al": "2.26 to 2.27", "O–Al": "1.79 to 1.92"}, "to_the_nearest_other_copy_Å": "3.27 to 3.46", "mean_bader_charge_e": -0.99, "work_function_eV": 2.32, "largest_move_of_a_slab_atom_Å": 0.77, "structure_Å": "C 7.75 8.47 4.73; C 7.74 7.28 3.77; O 7.98 7.67 2.43; C 8.78 6.24 4.23; N 8.87 6.11 5.68; C 10.05 5.37 6.10; C 7.67 5.55 6.29; C 4.20 7.64 4.50; C 4.53 8.44 3.23; O 4.25 7.66 2.10; C 3.70 9.72 3.29; N 4.19 10.92 2.55; C 5.59 11.22 2.92; C 3.35 12.05 3.02; C -1.23 3.38 3.05; C 0.12 2.97 2.53; O 0.14 3.11 1.09; C 1.26 3.79 3.15; N 1.20 3.77 4.61; C 2.09 4.76 5.19; C 1.47 2.45 5.17; C 5.54 4.54 3.03; C 5.84 3.11 2.60; O 6.14 3.06 1.18; C 7.03 2.50 3.35; N 6.92 2.52 4.80; C 8.06 1.87 5.42; C 5.68 2.03 5.37; C 12.50 7.70 3.10; C 12.11 9.06 2.53; O 12.19 9.04 1.10; C 10.71 9.45 2.95; N 10.26 10.76 2.43; C 11.10 11.85 2.95; C 8.88 10.96 2.93"}}, {"copies": 6, "per_nm²": 4.1, "each_further_copy_eV": {"rev-vdW-DF2": 3.84, "r²SCAN+rVV10": 4.15, "optB88-vdW": 3.5, "RPBE": 6.44, "range": "2.94 eV, 66% of their mean size (0.65 eV without RPBE)", "signs": "agree"}, "mean_of_all_copies_eV": {"rev-vdW-DF2": 3.03, "r²SCAN+rVV10": 3.41, "optB88-vdW": 2.72, "RPBE": 5.6}, "in_rev-vdW-DF2": {"copies_by_their_bonds": {"O to 2 Al": 3, "O to 1 Al": 2, "N to 1 Al; O to 2 Al": 1}, "bonds_to_the_slab_Å": {"N–Al": "2.14", "O–Al": "1.78 to 1.95"}, "to_the_nearest_other_copy_Å": "3.18 to 3.26", "mean_bader_charge_e": -0.97, "work_function_eV": 2.31, "largest_move_of_a_slab_atom_Å": 0.75, "structure_Å": "C 3.17 12.18 3.73; C 3.90 10.88 3.39; O 4.72 11.03 2.25; C 4.72 10.32 4.59; N 5.32 11.30 5.51; C 6.54 10.78 6.12; C 4.41 11.69 6.59; C 10.54 6.58 2.85; C 9.25 5.87 2.53; O 8.90 6.03 1.13; C 8.10 6.34 3.41; N 8.50 6.49 4.81; C 8.84 5.23 5.45; C 7.51 7.23 5.58; C 8.54 -1.94 2.75; C 8.72 -0.44 2.55; O 8.83 -0.06 1.16; C 7.51 0.26 3.13; N 7.26 1.58 2.52; C 8.21 2.60 3.00; C 5.90 2.00 2.92; C 0.13 11.05 2.76; C -0.06 9.56 2.58; O 0.31 9.16 1.23; C 0.75 8.76 3.62; N 0.52 9.25 4.98; C 1.32 8.51 5.94; C -0.88 9.22 5.40; C 13.10 4.27 3.06; C 12.00 3.35 2.58; O 12.26 3.01 1.19; C 11.92 2.06 3.40; N 11.66 2.32 4.82; C 12.86 2.27 5.64; C 10.66 1.44 5.42; C 4.54 6.99 3.39; C 4.08 5.53 3.35; O 4.49 4.84 2.19; C 4.59 4.69 4.54; N 4.43 5.27 5.87; C 5.08 4.43 6.87; C 3.04 5.48 6.23"}}, {"copies": 7, "per_nm²": 4.8, "mean_of_all_copies_eV": {"rev-vdW-DF2": 3.49, "r²SCAN+rVV10": 3.91, "optB88-vdW": 3.17, "RPBE": 6.27}, "in_rev-vdW-DF2": {"copies_by_their_bonds": {"O to 1 Al": 3, "O to 2 Al": 2, "N to 1 Al; O to 2 Al": 2}, "bonds_to_the_slab_Å": {"N–Al": "2.15 to 2.18", "O–Al": "1.79 to 1.96"}, "to_the_nearest_other_copy_Å": "2.90 to 3.10", "mean_bader_charge_e": -0.96, "work_function_eV": 2.26, "largest_move_of_a_slab_atom_Å": 1.51, "structure_Å": "C 11.62 10.93 2.57; C 11.49 9.44 2.51; O 12.01 8.95 1.23; C 12.19 8.74 3.70; N 12.15 9.47 4.98; C 12.92 8.72 5.96; C 10.78 9.62 5.46; C 7.60 3.50 4.05; C 6.78 4.74 3.84; O 7.00 5.28 2.54; C 7.08 5.82 4.94; N 7.76 5.32 6.13; C 6.87 4.64 7.05; C 8.44 6.40 6.83; C 9.54 0.99 3.96; C 8.34 0.16 3.54; O 7.62 0.76 2.47; C 7.40 -0.11 4.73; N 8.10 -0.64 5.91; C 8.34 0.37 6.93; C 7.48 -1.81 6.50; C 4.12 2.84 4.85; C 3.40 4.03 4.25; O 3.14 3.87 2.86; C 2.09 4.33 5.01; N 2.22 4.34 6.46; C 0.91 4.33 7.09; C 3.01 5.46 6.94; C 4.75 12.54 2.74; C 3.25 12.53 2.59; O 2.87 12.02 1.26; C 2.49 11.76 3.71; N 3.00 11.98 5.06; C 3.92 10.99 5.58; C 1.98 12.33 6.04; C 12.43 1.94 3.28; C 12.15 3.17 2.46; O 12.02 2.87 1.05; C 10.95 3.94 2.93; N 10.89 5.28 2.31; C 12.20 5.93 2.41; C 9.93 6.09 3.07; C 8.00 8.96 2.69; C 6.53 9.19 2.44; O 6.23 9.12 1.04; C 5.74 8.10 3.10; N 4.44 7.93 2.43; C 3.59 9.08 2.70; C 3.80 6.77 3.05"}}], "denser_layers": "The search stopped once further copies bound over 3.5 eV more weakly than a lone one on PET-MAD. ", "whether_the_methods_agree_on_further_copies": {"margin_eV": 0.05, "on_each_member's_sign": {"agree": 6, "disagree": 0}, "on_each_pair's_order": {"agree": 14, "disagree": 1}}, "doubts": ["Some of these results are doubtful; see the notes after them."], "notes_on_the_results": {"doubts": ["With 7 in the cell, atoms of the slab move by up to 1.5 Å, which the listed structures don't show. So those energies include a lifting of atoms or a rebuilding of the face, which wasn't searched for itself. They can lie several eV a cell above the lowest, so no further copy's energy is listed between such a row and the next."]}, "run_times": ["a search for a fragment's layers with the learned potential PET-MAD (240 atoms): 7,486 s on 16 vCPUs (AMD EPYC).", "anneals by molecular dynamics, and relaxations with a learned potential, and not DFT, 7 runs (107 to 221 atoms): 96 to 138 s each on one shared H100.", "relaxations with a learned potential, and not DFT, 7 runs (107 to 221 atoms): 1 to 3 s each on one shared H100.", "rev-vdW-DF2 relaxation of a slab in our DFT code, 23 runs (88 to 183 atoms): 45 to 809 s each on 16 vCPUs (AMD EPYC).", "rev-vdW-DF2 single point on a slab in our DFT code, with a search for lower electronic states, 7 runs (88 to 183 atoms): 40 to 399 s each on 16 vCPUs (AMD EPYC).", "r²SCAN+rVV10 single point on a slab in our DFT code, with a search for lower electronic states, 6 runs (88 to 183 atoms): 124 to 201 s each on 16 vCPUs (AMD EPYC).", "optB88-vdW single point on a slab in our DFT code, with a search for lower electronic states, 6 runs (88 to 183 atoms): 55 to 74 s each on 16 vCPUs (AMD EPYC).", "RPBE single point on a slab in our DFT code, with a search for lower electronic states, 6 runs (88 to 183 atoms): 32 to 63 s each on 16 vCPUs (AMD EPYC).", "rev-vdW-DF2 relaxation of a slab in our DFT code, 8 runs (202 to 221 atoms): 129 to 849 s each on 32 vCPUs (AMD EPYC, Intel Xeon).", "rev-vdW-DF2 single point on a slab in our DFT code, with a search for lower electronic states, 2 runs (202 to 221 atoms): 191 to 288 s each on 32 vCPUs (AMD EPYC).", "r²SCAN+rVV10 single point on a slab in our DFT code, with a search for lower electronic states, 2 runs (202 to 221 atoms): 155 to 182 s each on 32 vCPUs (AMD EPYC).", "optB88-vdW single point on a slab in our DFT code, with a search for lower electronic states, 2 runs (202 to 221 atoms): 46 to 48 s each on 32 vCPUs (AMD EPYC).", "RPBE single point on a slab in our DFT code, with a search for lower electronic states, 2 runs (202 to 221 atoms): 33 to 119 s each on 32 vCPUs (AMD EPYC, Intel Xeon)."]}